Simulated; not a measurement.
{"formula": "TiNb3", "space_group": "P4/mmm", "property": "Bader charges", "method": {"name": "r²SCAN, with Bader's analysis of the density", "program": "our DFT code", "known_error": "In our tests on over 100 crystals, our DFT code's and VASP's mean charges of an element differed by 0.01 e in the median, and by about 0.3 e at most, in perchlorates, where our DFT code's match a calculation with all the electrons."}, "notes": ["Sites are numbered by element in the order of the structure's list, and are given only where an element's atoms differ by 0.05 e or more.", "A Bader charge is not an oxidation state: in a salt it's usually smaller, and in an alloy it also counts how the atoms share the space.", "Our own script averages the atoms' charges, and gives any maximum of the density on a bond between two like atoms of a non-metal or metalloid to those atoms.", "Electrons between the atoms, as in an electride, count as an atom's unless the density has a maximum there.", "The remaining notes are on the crystal's structure and ground state.", "r²SCAN can give a metal moments that are too large, or that the real one lacks, and can choose the wrong order."], "values": {"mean_charges_e": {"Ti": 0.79, "Nb": -0.26}, "charges_of_unlike_sites_e": {"Nb1": -0.11, "Nb2": -0.34}, "mean_basin_volumes_Å3": {"Ti": 12.8, "Nb": 19.5}}, "structure": {"cell": {"a": 3.306, "c": 6.54}, "sites": [["Ti", "1a", 0, 0, 0], ["Nb", "1b", 0, 0, 0.5], ["Nb", "2h", 0.5, 0.5, 0.2557]], "relaxed_in": "r²SCAN", "starting_structure": "a calculated one from the Alexandria database"}, "ground_state": {"method": "r²SCAN", "program": "our DFT code", "energy_above_hull_meV_per_atom": 41, "magnetic_order": "antiferromagnetic"}, "run_times": {"this_property": ["Our DFT code, r²SCAN single point with Bader charges (8 atoms, 1,372 k-points, spin-polarised): 25 s on 16 vCPUs (AMD EPYC)."]}}